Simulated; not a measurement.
{"formula": "Y2CoGe6", "space_group": "Amm2", "property": "orbital make-up of the electronic states", "method": {"name": "r²SCAN, with Löwdin's projections of the states", "program": "our DFT code", "known_error": "In our tests on 61 crystals, our DFT code and VASP agreed within 0.05 eV on a centre and 1 point on a share nine times in ten, but another choice of orbitals often changes a share by 10 to 60% of itself, and typically moves a centre by 0.1 eV, or by 0.3 for an early metal's d and 0.7 for a metal's p."}, "notes": ["Our DFT code projects the states on free atoms' orbitals, made orthogonal by Löwdin's method, and our own script averages over energy, so counts and shares are approximate.", "A shell's centre is the mean energy of the middle 80% of its filled states, over all its element's atoms, and its marks are the means around their 10% and 90% points. Its count includes its share of the bonds, so a formally empty shell has one too.", "Energies are from the Fermi level, and states are counted down to −12 eV, or −17 for Y 4d, Ge 4s and Ge 4p. A shell may have gaps between its marks, so its centre is a mean and needn't be a level. Weight in a distant band can pull a mark far out, and the centre too.", "Densities of states are of both spins, and are converged to about 5%, except beside narrow peaks and in dips. Those at the Fermi level are averaged over about 0.1 eV, so beside a steep edge they take in its tail.", "The rest of the states lies in shells that aren't named, such as most elements' outer s, or in no orbital, as between the atoms. Most metals' empty p shells aren't projected on, so their neighbours' counts and shares take in part of that weight.", "The d shell of Y is wide enough to take in part of the neighbours' states, so its weight in the filled states and at the Fermi level can be too high.", "The remaining notes are on the crystal's structure and ground state.", "r²SCAN puts the magnetic metals Cr, Fe and Co too low in energy beside many of their compounds, so one that has been made can seem unstable, most of all where that element is among its competing phases."], "structure": {"cell": {"a": 4.048, "b": 3.964, "c": 21.471}, "sites": [["Y", "2a", 0, 0, 0], ["Y", "2a", 0, 0, 0.3349], ["Co", "2b", 0.5, 0, 0.559], ["Ge", "2a", 0, 0, 0.6127], ["Ge", "2a", 0, 0, 0.7284], ["Ge", "2b", 0.5, 0, 0.1136], ["Ge", "2b", 0.5, 0, 0.23], ["Ge", "2b", 0.5, 0, 0.4531], ["Ge", "2b", 0.5, 0, 0.8792]], "relaxed_in": "r²SCAN", "starting_structure": "a calculated one from the Materials Project"}, "values": {"filled_shells": {"Y 4d": {"electrons_per_atom": 2.2, "centre_eV": -2.63, "lower_mark_eV": -8.3, "upper_mark_eV": -0.3}, "Co 3d": {"electrons_per_atom": 8.0, "centre_eV": -1.55, "lower_mark_eV": -3.4, "upper_mark_eV": -0.4}, "Ge 4s": {"electrons_per_atom": 1.4, "centre_eV": -8.54, "lower_mark_eV": -11.3, "upper_mark_eV": -4.1}, "Ge 4p": {"electrons_per_atom": 2.7, "centre_eV": -3.16, "lower_mark_eV": -8.1, "upper_mark_eV": -0.8}}, "states_at_the_fermi_level_per_eV_per_atom": 0.43, "mean_states_per_eV_per_atom_in_ranges_from_the_fermi_level": {"−1.5 to 0 eV": 0.73, "−0.3 to 0 eV": 0.56, "0 to 0.3 eV": 0.29, "0 to 1.5 eV": 0.26}, "shares_at_the_fermi_level_percent": {"Ge 4p": 41, "Y 4d": 28, "Co 3d": 26, "Ge 4s": 3, "the rest": 3}, "states_at_the_fermi_level_per_eV_per_atom_of_its_element": {"Y 4d": 0.53, "Co 3d": 0.99, "Ge 4s": 0.018, "Ge 4p": 0.26}}, "ground_state": {"method": "r²SCAN", "program": "our DFT code", "energy_above_hull_meV_per_atom": 50, "magnetic_order": "none"}, "notes_on_the_results": {"notes": ["Within 1.5 eV of the Fermi level the density of states, per eV and atom and averaged over about 0.1 eV, is highest (0.92) at −1.40 eV. Within 1.5 eV of the Fermi level it is lowest (0.18) at +0.90 eV."]}, "run_times": {"this_property": ["Our DFT code, r²SCAN single point with density of states (9 atoms, 9×9×9 k-mesh, 4,624-point k-mesh for the density of states): 90 s on 16 vCPUs (AMD EPYC)."]}}